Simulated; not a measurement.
{"reaction": "HfCl4 + H2S → HfCl3(SH) + HCl", "what": "Exchange of Cl in hafnium tetrachloride with H2S, in the gas", "ligands": {"SH": "sulfanyl"}, "about": "Each species is calculated as one uncharged molecule in vacuum, in its lowest form found, whatever its form in a real solid, liquid or vapour. Molecules are chosen to fill series, and some have never been made.", "series": ["Exchange of Cl in MCl4 with H2S, in the gas", "Exchange of X in HfX4 with H2S, in the gas", "Exchange of Cl in HfCl4 with a co-reactant, in the gas"], "method": {"program": "The DFT code, in Gaussian basis sets, with all electrons and scalar relativity (X2C).", "structures": "Shapes, conformers and spins were searched with the learned potential OrbMol-v2. The lowest few of each spin were then relaxed in PBE0-D3(BJ), which also gave the harmonic vibrations. That used x2c-TZVPPall on C and H, and the energies' basis on other atoms.", "energies": "Single points on those structures, each with a search for lower electronic states, in x2c-TZVPPall (quadruple zeta from K on) with added diffuse functions, and with no counterpoise correction. Open shells are unrestricted, and so is a singlet where that lowers it. Each species has the spin that is lowest in ωB97M-V, which is the main method. ωB97M(2) is a double hybrid.", "CCSD(T)": "On restricted Hartree–Fock orbitals, in x2c-TZVPPall, plus MP2's change on going to x2c-QZVPPall with added diffuse functions. Hf to Hg instead have cc-pwCVTZ-PP and cc-pwCVQZ-PP, with core potentials. The valence is correlated, with any shells just under it, and the rest is frozen. It isn't extrapolated to a complete basis.", "thermal_terms": "An ideal gas at 1 bar, of rigid rotors with PBE0-D3(BJ)'s unscaled harmonic vibrations. The entropy of modes under about 100 cm⁻¹ is damped by Grimme's formula. Only one conformer counts, so entropies and free energies of floppy molecules are rough. All the methods share these terms, and the spin–orbit shift.", "charges_and_bond_orders": "Intrinsic charges and spin populations come from the DFT code's own form of intrinsic atomic orbitals, and bond orders are Wiberg–Mayer indices in similar orbitals.", "spin_orbit_coupling": "Its shift is that of self-consistent two-component PBE0, in a triple-zeta basis with spin–orbit core potentials on heavy atoms. A light degenerate radical has its first-order lowering instead, and a free F, Cl or Br atom has its hydride's shift plus that lowering (an atom's from the DFT code's built-in PBE atom)."}, "check_against_measurements": "This reaction counts as unchecked, as the check had too few cases like it. On 30 measured exchange enthalpies (nearly all the mean, per ligand, of replacing all of a centre's halides, methyls or hydrides with HF or water), ωB97M-V is off by a mean of 5 kJ/mol (11%), and passes the marks that were set beforehand.", "check_of_the_search": "Of 139 random reactions that were searched again, with 2.5 times the effort and other random starts, 0 of 263 species and 2 of 32 saddles came out over 4 kJ/mol lower. The largest fall in a barrier was 41 kJ/mol (13%). The reaction enthalpies moved by a mean of 0.1 kJ/mol (0.04%). That leaves out 1 whose repeat hadn't ended.", "products_less_reactants": {"enthalpy_at_298_K_kJ_per_mol": {"ωB97M-V": 66.8, "PBE0-D3(BJ)": 62.6, "r²SCAN-D4": 65.6, "ωB97M(2)": 65.0, "CCSD(T)": 66.1}, "agreement": "The 5 values agree on its sign. They span 4 kJ/mol, or 6% of ωB97M-V's.", "its_parts_kJ_per_mol": {"ωB97M-V electronic energy": 68.1, "spin–orbit shift": -0.1, "PBE0-D3(BJ) zero-point energy": -2.7, "heating to 298 K": 1.4}, "PBE0-D3(BJ)_entropy_at_298_K_J_per_mol_K": 19, "ωB97M-V_Gibbs_energy_at_1_bar_kJ_per_mol": {"298 K": 61, "500 K": 58, "700 K": 54}, "D3(BJ)_dispersion's_part_of_PBE0's_value_kJ_per_mol": -1.9}, "barrier": {"path": "One step, in the reactant's spin, in which one molecule of the co-reactant binds to the centre, and passes a hydrogen to the leaving ligand's donor atom. No other mechanism was searched, and one may be faster. Any complex of the two reactants isn't calculated here. Where a Lewis acid meets a base such as NH3 or H2O, the barrier from their complex can be higher by 100 kJ/mol or more.", "search": "It's the lowest found in 16 tries with the learned potential OrbMol-v2, refined in PBE0-D3(BJ). It was followed downhill to both sides in PBE0-D3(BJ) too.", "check_against_measurements": "This kind of step is unchecked, as the check had no such case. A check on 9 measured activation energies (of β-hydride elimination from alkyls of B, Al and Ga, and of the decay of SiH4, Si2H6 and GeH4) missed its marks, as only 5 gave a saddle in PBE0. With ωB97M-V added for such saddles, 9 of the same cases give one, and ωB97M-V is off by a mean of 10 kJ/mol (6.3%), and most on Si2H6, whose saddle lies under its products. Its changes between like molecules are 83% off, and too few are clear for a verdict.", "from_the_separate_reactants_to_the_saddle_without_tunnelling": {"enthalpy_at_298_K_kJ_per_mol": {"ωB97M-V": 67.8, "PBE0-D3(BJ)": 51.8, "r²SCAN-D4": 53.2, "ωB97M(2)": 68.0, "CCSD(T)": 70.2}, "agreement": "The 5 values agree on its sign. They span 18 kJ/mol, or 27% of ωB97M-V's.", "its_parts_kJ_per_mol": {"ωB97M-V electronic energy": 72.4, "spin–orbit shift": 0.1, "PBE0-D3(BJ) zero-point energy": -1.4, "heating to 298 K": -3.4}, "PBE0-D3(BJ)_entropy_at_298_K_J_per_mol_K": -133, "ωB97M-V_Gibbs_energy_at_1_bar_kJ_per_mol": {"298 K": 108, "500 K": 135, "700 K": 162}, "D3(BJ)_dispersion's_part_of_PBE0's_value_kJ_per_mol": -13.1}, "saddle_in_PBE0-D3(BJ)": {"imaginary_wavenumber_cm⁻¹": 167, "breaking": [{"bond": "S–H", "length_Å": 1.83, "order": 0.31}, {"bond": "Hf–Cl", "length_Å": 2.766, "order": 0.32}], "forming": [{"bond": "Cl–H", "length_Å": 1.424, "order": 0.6}, {"bond": "Hf–S", "length_Å": 2.546, "order": 0.73}], "moving_hydrogen's_intrinsic_charge_e": 0.2, "centre's_intrinsic_charge_e": 1.19, "atoms_Å": "Hf 0.000 0.000 0.000; Cl 1.488 -1.764 0.018; Cl -0.926 -0.236 -2.104; Cl 1.230 0.862 2.323; Cl -1.904 -0.251 1.284; S 0.880 2.351 -0.428; H 1.195 1.857 1.306; H -0.349 2.871 -0.251"}}, "rates": {"method": "Transition-state theory for this one path, with no tunnelling or recrossing, for a free precursor molecule in 100 Pa of the co-reactant. It's capped where the step or its reverse would outrun the collisions of hard spheres 5 Å across. Where the two bind by over about 90 kJ/mol, most of the precursor can be held as their complex, and reacts more slowly than this. It's the forward rate alone, in the high-pressure limit, so a small molecule at a reactor's pressure can be far slower, and a surface far faster. The rates aren't checked against measurements, and an error of 10 kJ/mol changes one 8-fold at 300 °C. The methods share their entropies, whose error can be tenfold too, and isn't in the spread.", "200 °C": {"log10_of_the_rate_per_s": {"ωB97M-V": -4.5, "PBE0-D3(BJ)": -2.8, "r²SCAN-D4": -2.9, "ωB97M(2)": -4.5, "CCSD(T)": -4.8}, "spread_across_methods_in_powers_of_ten": 2.0, "in_ωB97M-V": {"set_by": "the saddle", "ΔH_kJ_per_mol": 69, "log10_of_the_prefactor_of_exp(−ΔH/RT)_per_s": 3.1}}, "300 °C": {"log10_of_the_rate_per_s": {"ωB97M-V": -3.1, "PBE0-D3(BJ)": -1.7, "r²SCAN-D4": -1.8, "ωB97M(2)": -3.2, "CCSD(T)": -3.4}, "spread_across_methods_in_powers_of_ten": 1.7, "in_ωB97M-V": {"set_by": "the saddle", "ΔH_kJ_per_mol": 70, "log10_of_the_prefactor_of_exp(−ΔH/RT)_per_s": 3.2}}, "400 °C": {"log10_of_the_rate_per_s": {"ωB97M-V": -2.2, "PBE0-D3(BJ)": -0.9, "r²SCAN-D4": -1.0, "ωB97M(2)": -2.2, "CCSD(T)": -2.3}, "spread_across_methods_in_powers_of_ten": 1.4, "in_ωB97M-V": {"set_by": "the saddle", "ΔH_kJ_per_mol": 71, "log10_of_the_prefactor_of_exp(−ΔH/RT)_per_s": 3.3}}}, "species": [{"species": "HfCl4", "name": "hafnium tetrachloride", "formula": "Cl4Hf", "spin": "singlet", "starts_relaxed": {"by the learned potential": 16, "by DFT, until clearly higher": 3}, "in_PBE0-D3(BJ)": {"bonds_to_the_centre": [{"ligand": "Cl", "count": 4, "distances_Å": {"Hf–Cl": 2.302}, "bond_order": 1.08, "relaxed_force_constant_N_per_m": 263, "ligand's_intrinsic_charge_e": -0.31}], "angles_degrees": {"Cl–Hf–Cl": [109, 110]}, "centre's_charge_e": {"intrinsic": 1.23, "Bader": 2.42}, "dipole_moment_D": 0.0, "highest_filled_level_eV": -9.7, "orbital_gap_eV": 7.6, "zero_point_energy_kJ_per_mol": 12.5, "entropy_at_298_K_J_per_mol_K": 368, "strongest_harmonic_infrared_bands_[cm⁻¹,km/mol]": [[103, 8], [397, 250]], "atoms_Å": "Hf 0.000 0.000 0.000; Cl 0.549 -2.233 0.125; Cl 0.094 0.694 -2.193; Cl 1.488 1.227 1.257; Cl -2.131 0.312 0.813"}}, {"species": "H2S", "name": "hydrogen sulfide", "formula": "H2S", "smiles": "S", "spin": "singlet"}, {"species": "HfCl3(SH)", "name": "trichloro(sulfanyl)hafnium", "formula": "HCl3HfS", "spin": "singlet", "starts_relaxed": {"by the learned potential": 24, "by DFT, until clearly higher": 3}, "in_PBE0-D3(BJ)": {"bonds_to_the_centre": [{"ligand": "Cl", "count": 3, "distances_Å": {"Hf–Cl": 2.308}, "bond_order": 1.06, "relaxed_force_constant_N_per_m": 256, "ligand's_intrinsic_charge_e": -0.32}, {"ligand": "SH", "count": 1, "distances_Å": {"Hf–S": 2.399}, "bond_order": 1.12, "relaxed_force_constant_N_per_m": 216, "ligand's_intrinsic_charge_e": -0.25}], "angles_degrees": {"Cl–Hf–Cl": [109, 112], "Cl–Hf–S": [106, 109]}, "centre's_charge_e": {"intrinsic": 1.18, "Bader": 2.37}, "dipole_moment_D": 0.62, "highest_filled_level_eV": -8.25, "orbital_gap_eV": 5.99, "zero_point_energy_kJ_per_mol": 31.7, "entropy_at_298_K_J_per_mol_K": 406, "strongest_harmonic_infrared_bands_[cm⁻¹,km/mol]": [[129, 10], [360, 31], [382, 30], [393, 162], [512, 16]], "atoms_Å": "Hf 0.000 0.000 0.000; Cl 0.035 -2.008 -1.138; Cl -2.105 0.929 0.033; Cl 0.818 -0.345 2.131; S 1.393 1.584 -1.142; H 2.460 0.772 -0.994"}}, {"species": "HCl", "name": "hydrogen chloride", "formula": "HCl", "smiles": "Cl", "spin": "singlet"}], "run_times": ["search over shapes, conformers and spins, with the learned potential OrbMol-v2, 4 runs (2 to 6 atoms): 9 to 26 s each on 4 vCPUs (AMD EPYC).", "PBE0-D3(BJ) relaxations and vibrations, in the DFT code, 4 runs (2 to 6 atoms): 4 to 691 s each on 4 vCPUs (AMD EPYC).", "single points in four functionals, with PBE0's charges and bond orders, in the DFT code, 4 runs (2 to 6 atoms): 8 to 77 s each on 4 vCPUs (AMD EPYC).", "PBE0 single points without and with spin–orbit coupling, in the DFT code, 5 runs (2 to 8 atoms): 3 to 27 s each on 4 vCPUs (AMD EPYC).", "CCSD(T) in a triple-zeta basis, and MP2 in a quadruple-zeta one, in the DFT code, 3 runs (5 to 8 atoms): 23 to 104 s each on 16 vCPUs (AMD EPYC).", "CCSD(T) in a triple-zeta basis, and MP2 in a quadruple-zeta one, in the DFT code, 2 runs (2 to 3 atoms): 3 to 7 s each on 4 vCPUs (AMD EPYC).", "search for the saddle point, with the learned potential OrbMol-v2 (8 atoms): 79 s on 4 vCPUs (AMD EPYC).", "PBE0-D3(BJ) saddle search and vibrations, in the DFT code (8 atoms): 692 s on 8 vCPUs (AMD EPYC).", "single points in four functionals, with PBE0's charges and bond orders, in the DFT code (8 atoms): 101 s on 8 vCPUs (AMD EPYC)."]}